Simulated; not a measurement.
{"material": "amorphous Ta₇₁Zr₂₉ oxide", "nominal_atomic_percent": {"O": 70.19, "Ta": 21.16, "Zr": 8.64}, "how_its_cells_were_made": "The learned potential PET-MAD-S 1.6 cooled 6 melts of about 104 atoms (starting temperature 4200 to 4500 K) at 92 to 99 K/ps, with its pressure corrected to DFT's, to 45% of their starting temperature, and then to 300 K in a few ps. VASP, in r²SCAN+rVV10 without spin, then relaxed each glass's atoms and volume at 0 K. Springs kept the hot anions from pairing. So fast a quench leaves more disorder than a real glass has, and the composition may really crystallise or unmix.", "cells": 6, "density": {"method": "The volume that VASP's r²SCAN+rVV10 gave after the learned potential's quench.", "known_error": "It was 4% from the measured density (root mean square) in 45 oxide glasses and dense films.", "g_per_cm3": 7.08}, "thermal_conductivity": {"method": "Calculated by the harmonic theory of Allen and Feldman, in r²SCAN+rVV10 without spin, by our plane-wave PAW DFT code. That relaxed each cell's atoms again at its volume, to 0.003 eV/Å, and found its force constants by perturbation theory, at 500 eV and Γ. They were interpolated to 4×4×4 wavevectors, with the long-ranged forces of the Born charges. A mode's diffusivity sums its couplings to the others by the heat flux, and we gave that sum's delta function a Gaussian's standard deviation of 1 to 1.1 meV, which is four spacings of the lower half of the modes. The modes have Bose–Einstein statistics, and the structure is frozen at every temperature. Anharmonicity, the long free paths of sound waves, any electrons' heat and a film's interfaces are left out.", "known_error": "It usually reads low, and it failed its check on films. For about 55 bulk oxide glasses at room temperature, it gave a median 0.8 of the measured value, and 0.65 to 1.1 for eight in ten. About a quarter of those were measured as diffusivities, which we multiplied by our own heat capacities. For 19 oxide and nitride films the median was 0.8 too, but that range was 0.5 to 1.6, and it predicted the changes between one laboratory's films no better than assuming none. In–Zn and In–Ga–Zn oxides read 0.45 to 0.75, and no oxide of Hf or Zr could be checked. Other temperatures are nearly unchecked, and the cold values can be much lower still, as Si₃N₄'s was at 100 K.", "numerical_tests": "In tests on three to fourteen oxide cells each, other k-points, a higher cutoff or HSE06 moved the value at 300 K by under 2%. Twice the atoms moved Al₂O₃'s by 2%, and SiO₂'s by −1 ± 8%. VASP's force constants, with our own sum, agreed within 3% in two cells.", "cautions": ["Some of these results are doubtful; see the notes after them."], "at_300_k_w_per_m_k": 0.746, "its_standard_error_over_the_cells": 0.01, "by_cell_at_300_k_w_per_m_k": {"1": 0.765, "2": 0.751, "3": 0.743, "4": 0.776, "5": 0.726, "6": 0.713}, "thermal_diffusivity_at_300_k_mm2_per_s": 0.327, "by_temperature_w_per_m_k": {"100 K": 0.382, "150 K": 0.519, "200 K": 0.619, "250 K": 0.692, "300 K": 0.746, "400 K": 0.816, "500 K": 0.856, "600 K": 0.881}, "notes_on_the_results": {"cautions": ["In cells 3 and 5, some interpolated modes away from Γ are imaginary, and are left out."]}}, "minimum_thermal_conductivity": {"method": "Cahill and Pohl's formula, for comparison, with the speeds of sound from Voigt's averages of VASP's r²SCAN+rVV10 elastic constants. For those a learned potential proposed how the ions follow a strain.", "known_error": "For about 75 oxides and nitrides, the value at 300 K was a median 1.0 times the measured one, and 0.7 to 1.6 for eight in ten. Such cells' Young's moduli average about a fifth under the measured ones, so the speeds are probably a tenth low.", "longitudinal_and_transverse_speeds_km_per_s": [4.28, 2.26], "at_300_k_w_per_m_k": 0.8, "at_high_temperature_w_per_m_k": 0.86}, "thermodynamics": {"method": "Our harmonic sums over the same r²SCAN+rVV10 modes of our DFT code, at constant volume.", "known_error": "They weren't checked against measurements. They leave out anharmonicity, expansion, the glass transition and the configurational entropy.", "heat_capacity_j_per_g_k": {"100 K": 0.137, "150 K": 0.203, "200 K": 0.255, "250 K": 0.293, "300 K": 0.322, "400 K": 0.361, "500 K": 0.383, "600 K": 0.397}, "vibrational_entropy_at_300_k_j_per_k_and_mole_of_atoms": 20.0, "zero_point_energy_mev_per_atom": 70.8}, "vibrations": {"method": "Our sums over the same harmonic r²SCAN+rVV10 modes and Allen–Feldman diffusivities of our DFT code, with the cells pooled. A participation ratio is 1 where all atoms share a mode's energy equally.", "known_error": "They weren't checked against measurements. In four cells of various glasses, VASP's wavenumbers agreed within about 5 cm⁻¹ (root mean square). So small a cell describes the lowest band poorly, and overstates a localised mode's participation ratio.", "columns": ["per cent of the modes", "their mean diffusivity in mm²/s", "per cent of the conductivity at 300 K", "their mean participation ratio at Γ", "per cent of the infrared intensity at Γ, by the Born charges of every cell"], "by_wavenumber_per_cm": {"0 to 100": [10.1, 0.541, 22.3, 0.25, 0.7], "100 to 200": [17.8, 0.358, 25.1, 0.35, 4.4], "200 to 300": [17.1, 0.304, 19.0, 0.39, 13.4], "300 to 400": [13.8, 0.275, 12.5, 0.36, 17.8], "400 to 500": [12.3, 0.237, 8.4, 0.28, 15.3], "500 to 600": [8.6, 0.23, 4.7, 0.21, 16.1], "600 to 700": [8.6, 0.244, 4.1, 0.22, 18.5], "700 to 800": [4.0, 0.261, 1.6, 0.22, 8.1], "800 to 900": [4.4, 0.34, 1.8, 0.2, 3.5], "900 to 1000": [3.2, 0.151, 0.5, 0.12, 2.1], "1000 to 1100": [0.2, 0.018, 0.0, 0.04, 0.1]}}, "dielectric_response": {"method": "Perturbation theory in r²SCAN+rVV10 by our DFT code, on a shifted 2×2×2 mesh, with the ions' part from the harmonic modes at Γ. One soft mode can dominate that part in a cell, so these are medians over every cell.", "known_error": "These weren't themselves checked against measurements. In 356 oxide cells both constants were a median 2% above those of a method in VASP, whose static constant erred by about 25% against measured oxides. That one was 1.6 to 1.8 times too high for five of nine films with much La or Zr, and only 0.4 to 0.6 of the four highest measured constants, those of Nb₂O₅, SrTa₂O₆, LaLuO₃ and a bismuth borate.", "electronic_dielectric_constant": 4.44, "static_dielectric_constant": 20.1, "mean_born_charges_e": {"O": -2.51, "Ta": 6.11, "Zr": 5.42}}, "run_times": ["r²SCAN+rVV10 relaxation, perturbation theory with a field and Allen–Feldman sums in our DFT code, 6 runs (104 atoms): 575 to 771 s each on 16 vCPUs (AMD EPYC)."]}